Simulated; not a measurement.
{"formula": "Y2Co2Zn15", "space_group": "R-3m", "property": "Bader charges", "method": {"name": "r²SCAN, with Bader's analysis of the density", "program": "our DFT code", "known_error": "In our tests on over 100 crystals, our DFT code's and VASP's mean charges of an element differed by 0.01 e in the median, and by about 0.3 e at most, in perchlorates, where our DFT code's match a calculation with all the electrons."}, "notes": ["Sites are numbered by element in the order of the structure's list, and are given only where an element's atoms differ by 0.05 e or more.", "A Bader charge is not an oxidation state: in a salt it's usually smaller, and in an alloy it also counts how the atoms share the space.", "Our own script averages the atoms' charges, and gives any maximum of the density on a bond between two like atoms of a non-metal or metalloid to those atoms.", "Electrons between the atoms, as in an electride, count as an atom's unless the density has a maximum there.", "The remaining notes are on the crystal's structure and ground state.", "r²SCAN puts the magnetic metals Cr, Fe and Co too low in energy beside many of their compounds, so one that has been made can seem unstable, most of all where that element is among its competing phases.", "r²SCAN can give a metal moments that are too large, or that the real one lacks, and can choose the wrong order."], "caution": "The crystal's structure or ground state is in some doubt; see the notes after the results.", "values": {"mean_charges_e": {"Y": 1.65, "Co": -0.18, "Zn": -0.2}, "charges_of_unlike_sites_e": {"Zn1": -0.17, "Zn2": -0.17, "Zn3": -0.23}, "mean_basin_volumes_Å3": {"Y": 16.3, "Co": 14.2, "Zn": 15.0}}, "structure": {"cell": {"a": 8.795, "c": 12.821}, "sites": [["Y", "6c", 0, 0, 0.3326], ["Co", "6c", 0, 0, 0.0942], ["Zn", "9d", 0.5, 0, 0.5], ["Zn", "18f", 0.2846, 0, 0], ["Zn", "18h", 0.1659, 0.8341, 0.4845]], "relaxed_in": "r²SCAN", "starting_structure": "a calculated one from the Alexandria database"}, "ground_state": {"method": "r²SCAN", "program": "our DFT code", "energy_above_hull_meV_per_atom": 43, "magnetic_order": "antiferromagnetic"}, "notes_on_the_results": {"notes": ["The remaining notes are on the crystal's structure and ground state.", "In its magnetic order, a distortion shifts atoms by up to 0.01 Å, which is averaged out in the structure that is given."]}, "run_times": {"this_property": ["Our DFT code, r²SCAN single point with Bader charges (38 atoms, 200 k-points, spin-polarised): 4.7 min on 16 vCPUs (Intel Xeon)."]}}